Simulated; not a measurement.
{"property": "adsorption energy", "adsorbate": "Al(NMe2)3", "adsorbate_name": "tris(dimethylamido)aluminium", "adsorbate_formula": "C6H18AlN3", "surface": "bare cubic TaN(100), distorted", "series": ["Adsorption of compounds of Al on bare cubic TaN(100), distorted, changing the ligands"], "definition": "The energy of the slab with one adsorbate, less those of the relaxed clean slab and the free adsorbate, so that a negative one means binding. It has no zero-point, thermal or spin–orbit term.", "method": "Plane-wave PAW DFT, with a dipole correction and Gaussian smearing of 0.2 eV, extrapolated to none. r²SCAN+rVV10 relaxed the slabs at a cutoff of 570 eV with a Γ-centred 3×3 mesh. rev-vdW-DF2 and vdW-DF2 each relaxed the lowest structure and its references again, with no search of its own (so a looser form may be lower in it) and with the slab scaled to its own lattice, at 510 eV (570 for vdW-DF2). The free adsorbate is in a box, at Γ with 0.01 eV of smearing, relaxed from a conformer that the learned potential OrbMol chose. The DFT code's cutoffs are the middle of a smooth edge, and its single points have its search for lower electronic states. The slab's runs have no spin.", "slab": "The slab was cut from the bulk crystal, with 3 atomic layers. The lowest is held at the bulk's places. The best arrangements from annealing with the learned potential PET-MAD-S were at most 0.01 eV lower in DFT. Its cell has 48 Ta and 48 N, and one adsorbate on one side, which is 0.65 per nm².", "search": "The learned potential PET-MAD with D3 and another learned potential proposed poses from 240 starts and 48 further moves. DFT took a few steps in 5 trials, and went on to relax 2. The search was for the whole molecule, and didn't look for its reactions, whose products may lie much lower. Starts were put in contact, so a barrier may lie between the gas and a structure here.", "known_errors": "Against 5 measured energies of small molecules on RuO₂, IrO₂ and TiN, r²SCAN+rVV10 failed our check. It missed them by 0.47 eV on average (41% of their mean), mostly binding too strongly. The other methods' errors in the energies were 31% in rev-vdW-DF2, 17% in vdW-DF2 and 36% in RPBE. None of those adsorbates had Al. Against the RPA on its own structures, on Cu, Ru, Mo and TiN, r²SCAN+rVV10 bound molecules more strongly by 0.42 eV on average (44%, in 38 cases), and atoms and radicals by 0.45 eV (12%, in 17). rev-vdW-DF2 did so by 21% and 13%. In 70 random cases, two searches that were at least as thorough as this one differed by over 0.05 eV in five (by up to 1.2 eV, or about 50%), and in a sixth only one of them found a minimum with the molecule whole. So a lower structure is missed in a few per cent or more. In 25 cases, 1.3 to 2 times the area moved the energy by 0.02 eV on average (1%), and 0.19 at most. On ten metallic faces two more held layers moved CO's and O's energies by 0.06 eV on average (2%), and by 0.13 at most. ", "notes": ["Real cubic TaN has vacancies. This perfect, thin slab distorts, which lifts one top N in four and lowers the energy by about 0.17 eV for each top Ta. That pattern is this cell's, not a measured one, and an adsorbate can change it.", "The energies count from a single molecule, but its vapour can be largely dimers or larger clusters, from which it would bind less strongly.", "The energies here count from a higher, metastable form."], "adsorption_energy_eV": {"r²SCAN+rVV10": -4.11, "rev-vdW-DF2": -3.63, "vdW-DF2": -2.94}, "agreement": "The 3 functionals agree on the sign. They span 1.17 eV, or 28% of r²SCAN+rVV10's value.", "log10_of_the_desorption_rate_per_s": {"about": "Only an estimate, which takes the binding energy for the barrier. Its prefactor of 1e16 per second is assumed, and could be off by two or three powers of ten. Each 0.1 eV of error in the energy is about another, and r²SCAN+rVV10 mostly binds too strongly, so the true rate is probably higher, and may lie outside the range. A reaction may come first.", "150 °C": {"r²SCAN+rVV10": -33, "range_over_the_functionals": [-33, -19]}, "300 °C": {"r²SCAN+rVV10": -20, "range_over_the_functionals": [-20, -10]}}, "in_r²SCAN+rVV10": {"geometry": {"about": "A bond here is a distance within 0.4 Å of the sum of two covalent radii, or 0.3 Å with H.", "binding": "2 of its N are each bonded to 1 Ta of the surface; its Al is bonded to 1 N of the surface.", "bonds_to_the_surface": {"adsorbate N (which had bonds to 2 C and 1 Al) to surface Ta (which had 5 N among its neighbours)": {"ang": [2.3, 2.32], "bond_index_ICOBI": [0.45, 0.43]}, "adsorbate Al (which had bonds to 3 N) to surface N (which had bonds to 5 Ta)": {"ang": [1.85], "bond_index_ICOBI": [0.68]}}, "height_of_its_lowest_N_over_the_outermost_N_ang": 1.92, "its_most_changed_bonds_free_and_adsorbed_ang": {"Al–N": [[1.777, 1.931], [1.777, 1.92], [1.777, 1.795]], "C–N": [[1.447, 1.479], [1.447, 1.478], [1.447, 1.472], [1.447, 1.471]]}, "largest_move_in_the_slab_but_for_H_ang": {"N": 0.69}, "shortest_distance_to_its_periodic_images_ang": 5.05}, "parts_of_the_energy_eV": {"straining_the_slab": 0.76, "straining_the_adsorbate": 1.94, "between_its_periodic_images_without_the_slab": -0.01, "joining_the_two_in_those_shapes": -6.8}, "rVV10's_term_within_the_whole_eV": -0.93, "bader_charges_e": {"net_on_the_adsorbate's_atoms": 0.11, "at_its_closest_bonds_before_and_after": {"adsorbate N (which had bonds to 2 C and 1 Al)": [-1.51, -1.4], "surface Ta (which had 5 N among its neighbours)": [1.82, 1.83], "adsorbate Al (which had bonds to 3 N)": [2.46, 2.5], "surface N (which had bonds to 5 Ta)": [-1.76, -1.89]}}, "dipole_of_the_free_adsorbate_debye": 0.0, "work_function_clean_and_covered_eV": [3.35, 2.94], "d_band_centre_of_the_clean_site_from_the_fermi_level_eV": {"Ta": 0.56}, "structure": {"about": "In Å, from the slab's nearest atom, with z along the outward normal.", "cell_ang": [[12.409, 0.0, 0.0], [0.0, 12.409, 0.0], [0.0, 0.0, 29.0]], "adsorbate": ["Al 0.78 0.02 1.68", "C 1.04 -2.67 2.09", "N 1.81 -1.59 1.44", "C 3.18 -1.71 1.96", "H 1.12 -2.59 3.18", "H -0.01 -2.63 1.82", "H 1.43 -3.66 1.79", "H 3.86 -1.01 1.47", "H 3.57 -2.72 1.79", "H 3.22 -1.51 3.04", "C -1.62 -0.41 3.18", "N -0.26 0.05 3.15", "C 0.26 0.30 4.47", "H -2.29 0.31 3.68", "H -1.73 -1.37 3.73", "H -2.01 -0.57 2.17", "H 0.23 -0.59 5.11", "H 1.31 0.63 4.42", "H -0.30 1.09 4.99", "C 1.14 2.75 2.07", "N 1.84 1.61 1.46", "C 3.22 1.68 1.95", "H 0.08 2.75 1.83", "H 1.57 3.70 1.72", "H 1.25 2.73 3.16", "H 3.85 0.91 1.49", "H 3.27 1.54 3.04", "H 3.66 2.66 1.72"], "nearest_atoms_of_the_slab": ["N 0.00 0.00 0.00", "Ta 1.64 -1.50 -0.85", "Ta 1.64 1.50 -0.86", "N 3.33 0.00 -0.82", "N 0.12 3.12 -0.69", "N 0.12 -3.12 -0.69", "N 3.27 3.10 -0.92", "Ta 4.98 -1.45 -0.98", "N 3.27 -3.10 -0.92", "Ta 4.98 1.45 -0.98", "Ta 1.61 4.74 -0.99", "Ta 1.61 -4.74 -0.99", "N -2.92 0.00 -0.78", "N 6.40 0.00 -0.26", "Ta -1.27 -1.45 -0.97", "Ta -1.27 1.45 -0.97", "N 0.19 6.20 -0.27", "N 6.36 3.10 -0.65", "Ta 4.96 4.76 -0.97", "Ta -1.25 4.76 -0.97", "Ta 4.96 -4.76 -0.97", "Ta -1.25 -4.76 -0.97", "N 6.36 -3.11 -0.64"]}}, "as_the_other_functionals_relaxed_it": {"rev-vdW-DF2": {"lattice_longer_by_percent": 0.4, "bond_from_its_N_to_Ta_ang": 2.31}, "vdW-DF2": {"lattice_longer_by_percent": 2.9, "binding": "Its Al is bonded to 1 N of the surface; 2 of its N are each bonded to 1 Ta of the surface. Within the slab 1 Ta–N bond opened.", "bond_from_its_Al_to_N_ang": 1.88}}, "orbital_levels_from_the_vacuum_eV": {"about": "An empty level within 1.2 eV of the vacuum is left out.", "r²SCAN+rVV10": {"free_adsorbate": {"highest_filled": -4.85}}}, "runs_below": "They are those on the slab with its adsorbate, and any that ran out of memory. The references' had like inputs, and are left out with their warnings. The first steps were stopped after six on purpose, which the DFT code can call a failure.", "run_times": ["run in the DFT code that needed more memory, 5 runs: 45 to 544 s each on 8 vCPUs (AMD EPYC, Intel Xeon).", "relaxations with a learned potential, and not DFT (124 atoms): 48 s on one shared H100.", "search for poses with the learned potential PET-MAD-S 1.6.0 and D3 (124 atoms): 1,533 s on 16 vCPUs (AMD EPYC).", "r²SCAN+rVV10 first steps from several poses in the DFT code, 2 runs (124 atoms): 1,209 to 2,535 s each on 16 vCPUs (AMD EPYC, Intel Xeon).", "r²SCAN+rVV10 relaxation, 2 runs (124 atoms): 941 to 1,490 s each on 16 vCPUs (AMD EPYC, Intel Xeon).", "run in the DFT code that needed more memory, 2 runs: 624 to 632 s each on 16 vCPUs (AMD EPYC).", "r²SCAN+rVV10 single point (124 atoms): 2,354 s on 32 vCPUs (Intel Xeon).", "r²SCAN+rVV10 single point (124 atoms): 536 s on 16 vCPUs (AMD EPYC).", "rev-vdW-DF2 relaxation (124 atoms): 1,227 s on 16 vCPUs (AMD EPYC).", "rev-vdW-DF2 single point (124 atoms): 192 s on 16 vCPUs (Intel Xeon).", "vdW-DF2 relaxation (124 atoms): 2,728 s on 16 vCPUs (Intel Xeon).", "vdW-DF2 single point (124 atoms): 200 s on 16 vCPUs (AMD EPYC)."]}